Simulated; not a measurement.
{"formula": "P3N5", "space_group": "Imm2", "property": "Bader charges", "method": {"name": "r²SCAN, with Bader's analysis of the density", "program": "our DFT code", "known_error": "In our tests on over 100 crystals, our DFT code's and VASP's mean charges of an element differed by 0.01 e in the median, and by about 0.3 e at most, in perchlorates, where our DFT code's match a calculation with all the electrons."}, "notes": ["Sites are numbered by element in the order of the structure's list, and are given only where an element's atoms differ by 0.05 e or more.", "A Bader charge is not an oxidation state: in a salt it's usually smaller, and in an alloy it also counts how the atoms share the space.", "Our own script averages the atoms' charges, and gives any maximum of the density on a bond between two like atoms of a non-metal or metalloid to those atoms.", "The remaining notes are on the crystal's structure and ground state.", "The measured crystal that matches it was made under high pressure, and may be only metastable at normal pressure.", "A real form can lie above another if it is made at high pressure or temperature. DFT can also misrank two forms, as r²SCAN puts rutile above anatase, and hcp Co above bcc.", "The gap in r²SCAN is typically 20 to 30% too narrow, by our tests."], "structure": {"cell": {"a": 2.616, "b": 12.933, "c": 4.433}, "sites": [["P", "2a", 0, 0, 0], ["P", "4d", 0, 0.3176, 0.1532], ["N", "2b", 0, 0.5, 0.6971], ["N", "4d", 0, 0.1039, 0.7769], ["N", "4d", 0, 0.2249, 0.427]], "relaxed_in": "r²SCAN", "starting_structure": "a measured one from the Crystallography Open Database"}, "values": {"mean_charges_e": {"P": 3.58, "N": -2.15}, "charges_of_unlike_sites_e": {"P1": 3.67, "P2": 3.53}, "mean_basin_volumes_Å3": {"P": 3.4, "N": 12.9}}, "ground_state": {"method": "r²SCAN", "program": "our DFT code", "energy_above_hull_meV_per_atom": 88, "magnetic_order": "none"}, "notes_on_the_results": {"notes": ["The remaining notes are on the crystal's structure and ground state.", "The crystal lies 88 meV per atom above another structure of this formula, one from the Materials Project in space group C2/c."]}, "run_times": {"this_property": ["Our DFT code, r²SCAN single point with Bader charges (8 atoms, 480 k-points): 20 s on 4 vCPUs (AMD EPYC)."]}}